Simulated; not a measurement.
{"property": "hyperfine couplings of a paramagnetic defect, as ESR and ENDOR would see them", "host": "α-quartz SiO₂", "formula": "SiO2", "defect": "Bi on a site of Si", "symbol": "Bi_Si", "charge": 0, "spin_S": "1/2", "method": "Every coupling is calculated by DFT, and not measured, in the plane-wave PAW program VASP 6.6.1 (a patched build), with the tensors as in Szász, Hornos, Marsman and Gali (Phys. Rev. B 88, 075202). Each is under its method's name: the screened hybrid HSE06; DD-PBE0, an unscreened hybrid with a share of 1/ε∞ = 0.417 of exact exchange (with ε∞ from r²SCAN in our DFT code); the meta-GGA r²SCAN; or the GGA PBEsol. With less exact exchange a trapped carrier tends to spread further. The cell has 144 sites, on r²SCAN's lattice from our DFT code, with the Γ point alone, a cutoff of 400 eV and the PAW files Bi_d, O and Si_GW. The starting structure and the spin came from an earlier search over sites, shapes and spins, in r²SCAN and HSE06 in our DFT code. HSE06 relaxed it at that spin, aiming at forces under 0.05 eV/Å. Each method was then made self-consistent at that one structure and spin, from HSE06's orbitals. The contact term includes VASP's perturbative term for the core's polarisation at O, which VASP finds with a GGA's potential in every method. It leaves out the frozen core's polarisation at Bi and Si. No quadrupole coupling is given for Bi, as the field gradient there depends too much on the PAW file or on spin–orbit coupling. The calculation is scalar-relativistic, with no spin–orbit coupling, and so has no g shift and no orbital term. It has no vibrations either. Nuclear spins, moments and abundances are from EasySpin's table, after Stone (IAEA INDC(NDS)-0658 and 0650).", "lab_check": "For nuclei other than transition-metal guests' own, the method passed its check against 73 measured couplings of 45 centres: HSE06's median error in a coupling's size was 7%, with 65 within 30%. DD-PBE0's was 7%, r²SCAN's 10% and PBEsol's 19%. HSE06's median error in 16 measured quadrupole couplings' sizes was 8%, and 58 of 71 centres had the point group of their source's model. Signs weren't checked, and many of the measured values were read from abstracts or from others' tables. Another 8 measured centres have no finished calculation.", "known_error": "In tests in HSE06 on a few centres, the largest coupling of the atom with the most spin changed by up to 7% in a cell twice as large (5 centres, in SiC, AlN, Si₃N₄ and HfO₂), by up to 3% with a higher cutoff and finer grids (9 centres), and by under 1% when relaxed further (10). In the first two of those tests, weaker couplings changed by up to 11% and 6%. All of those were at the Γ point. For five more centres in smaller cells of InGaZnO₄, In₂O₃ and ZnO, three of them at a mean-value point, the higher cutoff and finer grids changed none by over 4%. In narrower gaps the spin reaches further, and the errors are larger: for Se⁺ in Si, in PBEsol, 512 sites on a mesh changed the nearest Si's coupling by about 20%, and a weaker one by over a factor of two. Each PAW file was tested on a few small radicals or free ions, against all-electron X2C in PySCF in the same functional, with the coupling's operator by our own code. Each isotope below has VASP's error in a for the worst test with s-like spin, and for the worst with pure p or d spin, whose a comes from polarisation alone, where there was such a test. Those errors are percentages of the all-electron HSE06 value, and a positive one lies on the side away from zero. With p or d spin, much of r²SCAN's and PBEsol's difference from HSE06 in a is this error in the core's treatment, so b and the atoms' spins compare the functionals more fairly. The field gradients weren't tested in that way. Quadrupole couplings of B, Zn, Ga, Ge and In may be somewhat off. Searching 47 defects again, with three times the random moves, found a state that was over 0.1 eV lower at 5 of their 154 stable charges (3%), all in oxides.", "definitions": "Couplings are for H = S·A·I, with the state's whole spin S, and include the sign of the isotope's magnetic moment. The isotropic part a is the contact term. The axial part b is half of the dipolar principal value of largest size, so an axial tensor has a + 2b along its axis and a − b across it. At g = 2, 28.0 MHz splits a line by 1 mT. Vzz is the electric field gradient's principal value of largest size, and η is |Vxx − Vyy|/|Vzz|. In the methods other than HSE06, b and Vzz are from the principal values whose axes lie nearest to HSE06's. An atom's spin is the net spin, in electrons, of all the space that is nearer to it than to any other atom, so a vacancy's is shared among its neighbours. The parts by angular momentum are those within its PAW sphere, which misses much of a diffuse orbital and can take in some of a neighbour's. Places are in Å from the defect's middle. They and the axes are in the Cartesian frame of the primitive cell below. A small v is a vacancy.", "structure_in_HSE06": {"in_words": "One Bi lies on a 4-fold site of Si, with 4 O at 2.02 to 2.11 Å.", "atoms_as_element_x_y_z_spin": ["Bi 0.00 0.00 0.00 0.23", "O 1.96 0.15 0.47 0.10", "O 0.10 -1.40 -1.46 0.06", "O -0.17 1.73 -1.12 0.25", "O -1.02 -1.11 1.48 0.30"]}, "spin_on_all_atoms_by_element": {"HSE06": {"Bi": 0.23, "O": 0.76, "Si": 0.01}, "DD-PBE0": {"Bi": 0.23, "O": 0.76, "Si": 0.01}, "r²SCAN": {"Bi": 0.22, "O": 0.77, "Si": 0.01}, "PBEsol": {"Bi": 0.22, "O": 0.77, "Si": 0.02}}, "isotopes": {"²⁰⁹Bi": {"I": "9/2", "γ/2π_MHz/T": 6.962, "Q_barn": -0.516, "natural_abundance_percent": 100.0, "tests_on_radicals": {"with s-like spin": {"all_electron_a_in_HSE06_MHz": 4787, "VASP's_error_percent": {"HSE06": 11, "r²SCAN": 16, "PBEsol": 15}}, "with pure p spin": {"all_electron_a_in_HSE06_MHz": -1416, "VASP's_error_percent": {"HSE06": 11, "r²SCAN": 11, "PBEsol": 9}}, "VASP's_error_in_b_in_HSE06_percent": 3}}, "¹⁷O": {"I": "5/2", "γ/2π_MHz/T": -5.774, "Q_barn": -0.0256, "natural_abundance_percent": 0.038, "tests_on_radicals": {"with s-like spin": {"all_electron_a_in_HSE06_MHz": -275, "VASP's_error_percent": {"HSE06": 3, "r²SCAN": 15, "PBEsol": 6}}, "with pure p spin": {"all_electron_a_in_HSE06_MHz": -58.8, "VASP's_error_percent": {"HSE06": 5, "r²SCAN": 69, "PBEsol": 19}}, "VASP's_error_in_b_in_HSE06_percent": 2}}, "²⁹Si": {"I": "1/2", "γ/2π_MHz/T": -8.465, "natural_abundance_percent": 4.6832, "tests_on_radicals": {"with s-like spin": {"all_electron_a_in_HSE06_MHz": -416, "VASP's_error_percent": {"HSE06": 1, "r²SCAN": -5, "PBEsol": 2}}, "with pure p spin": {"all_electron_a_in_HSE06_MHz": -145, "VASP's_error_percent": {"HSE06": 3, "r²SCAN": -15, "PBEsol": 8}}, "VASP's_error_in_b_in_HSE06_percent": -1}}}, "about_the_shells": "No symmetry was imposed on the runs. The approximate point group has those of the crystal's operations that keep the nearby atoms within 0.07 Å (0.2 Å in a flexible network, if its bonds match), and the main spins and their couplings within 15%, in HSE06 or on a mesh if one was run. Spins and tensors are averaged over it, since the supercell and its k-point often have less symmetry than the defect. Where they split like nuclei by more than that, the group found is too low. A shell is the nuclei of one element that lie about as far from the defect's middle and whose principal values match within about 5% of the largest, by symmetry or by chance. Its values are their mean, and its place, neighbours and axis are those of one of them. Only the defect's own atoms, those with the most spin and the most strongly coupled are given, and none that lies nearly as close to the defect's image in the next cell. The values are for one frozen structure, whose spin can be gathered on fewer atoms than ESR finds. A real centre that hops or tunnels between like distortions shows their average, and one on another of the host's sites may differ.", "approximate_point_group": "C1", "shells": [{"nucleus": "²⁰⁹Bi", "count": 1, "role": "the defect's own", "place_Å": "0.00 0.00 0.00", "from_the_nearest_atom_with_the_most_spin_Å": 2.11, "neighbours": "4 O at 2.02 to 2.11 Å", "spin_on_each_atom": {"HSE06": 0.225, "DD-PBE0": 0.23, "r²SCAN": 0.223, "PBEsol": 0.216}, "spin_in_its_sphere_in_HSE06": {"s": 0.194, "p": -0.031, "d": 0.006}, "isotropic_a_MHz": {"HSE06": 22223, "DD-PBE0": 23582, "r²SCAN": 21766, "PBEsol": 19705}, "axial_b_MHz": {"HSE06": -68.5, "DD-PBE0": -90.9, "r²SCAN": -57.3, "PBEsol": -35.1}, "principal_values_in_HSE06_MHz": [22351, 22231, 22086]}, {"nucleus": "¹⁷O", "count": 1, "role": "the one with the most spin in HSE06", "place_Å": "-1.02 -1.11 1.48", "neighbours": "1 Si at 1.62 Å and 1 Bi at 2.11 Å", "spin_on_each_atom": {"HSE06": 0.299, "DD-PBE0": 0.313, "r²SCAN": 0.291, "PBEsol": 0.274}, "spin_in_its_sphere_in_HSE06": {"s": 0.011, "p": 0.266}, "isotropic_a_MHz": {"HSE06": -77.6, "DD-PBE0": -91.9, "r²SCAN": -89.3, "PBEsol": -59.2}, "core's_part_of_a_in_HSE06_MHz": 43.7, "axial_b_MHz": {"HSE06": -52.2, "DD-PBE0": -55.7, "r²SCAN": -50.3, "PBEsol": -45.4}, "principal_values_in_HSE06_MHz": [-182, -25.7, -25.1], "axis_of_b_in_HSE06": "0.32 0.69 -0.65", "quadrupole_coupling_eQVzz/h_MHz": {"HSE06": -5.73, "DD-PBE0": -6.05, "r²SCAN": -5.37, "PBEsol": -5.09}, "η_in_HSE06": 0.96}, {"nucleus": "¹⁷O", "count": 1, "place_Å": "-0.17 1.73 -1.12", "from_the_nearest_atom_with_the_most_spin_Å": 3.94, "neighbours": "1 Si at 1.62 Å and 1 Bi at 2.07 Å", "spin_on_each_atom": {"HSE06": 0.246, "DD-PBE0": 0.25, "r²SCAN": 0.244, "PBEsol": 0.236}, "spin_in_its_sphere_in_HSE06": {"s": 0.012, "p": 0.218}, "isotropic_a_MHz": {"HSE06": -85.3, "DD-PBE0": -98.9, "r²SCAN": -94.7, "PBEsol": -68.4}, "core's_part_of_a_in_HSE06_MHz": 35.5, "axial_b_MHz": {"HSE06": -42.9, "DD-PBE0": -44.5, "r²SCAN": -42.1, "PBEsol": -39.0}, "principal_values_in_HSE06_MHz": [-171, -42.6, -42.2], "axis_of_b_in_HSE06": "0.16 0.81 -0.57", "quadrupole_coupling_eQVzz/h_MHz": {"HSE06": -5.88, "DD-PBE0": -6.04, "r²SCAN": -5.59, "PBEsol": -5.46}, "η_in_HSE06": 0.79}, {"nucleus": "¹⁷O", "count": 1, "place_Å": "1.96 0.15 0.47", "from_the_nearest_atom_with_the_most_spin_Å": 3.38, "neighbours": "1 Si at 1.61 Å and 1 Bi at 2.02 Å", "spin_on_each_atom": {"HSE06": 0.101, "DD-PBE0": 0.098, "r²SCAN": 0.101, "PBEsol": 0.105}, "spin_in_its_sphere_in_HSE06": {"s": 0.006, "p": 0.09}, "isotropic_a_MHz": {"HSE06": -50.3, "DD-PBE0": -56.5, "r²SCAN": -51.8, "PBEsol": -42.3}, "core's_part_of_a_in_HSE06_MHz": 14.4, "axial_b_MHz": {"HSE06": -18.6, "DD-PBE0": -18.6, "r²SCAN": -18.3, "PBEsol": -17.9}, "principal_values_in_HSE06_MHz": [-87.5, -31.8, -31.7], "axis_of_b_in_HSE06": "1.00 0.04 -0.03", "quadrupole_coupling_eQVzz/h_MHz": {"HSE06": -5.9, "DD-PBE0": -6.01, "r²SCAN": -5.66, "PBEsol": -5.6}, "η_in_HSE06": 0.57}, {"nucleus": "¹⁷O", "count": 1, "place_Å": "0.10 -1.40 -1.46", "from_the_nearest_atom_with_the_most_spin_Å": 3.15, "neighbours": "1 Si at 1.60 Å and 1 Bi at 2.02 Å", "spin_on_each_atom": {"HSE06": 0.062, "DD-PBE0": 0.059, "r²SCAN": 0.064, "PBEsol": 0.069}, "spin_in_its_sphere_in_HSE06": {"s": 0.007, "p": 0.053}, "isotropic_a_MHz": {"HSE06": -55.5, "DD-PBE0": -58.9, "r²SCAN": -55.3, "PBEsol": -50.7}, "core's_part_of_a_in_HSE06_MHz": 7.93, "axial_b_MHz": {"HSE06": -11.4, "DD-PBE0": -11.2, "r²SCAN": -11.3, "PBEsol": -11.4}, "principal_values_in_HSE06_MHz": [-78.2, -44.4, -43.8], "axis_of_b_in_HSE06": "0.01 0.61 0.79", "quadrupole_coupling_eQVzz/h_MHz": {"HSE06": -6.11, "DD-PBE0": -6.2, "r²SCAN": -5.85, "PBEsol": -5.83}, "η_in_HSE06": 0.45}, {"nucleus": "²⁹Si", "count": 1, "place_Å": "1.12 -2.54 -1.93", "from_the_nearest_atom_with_the_most_spin_Å": 4.27, "neighbours": "4 O at 1.60 to 1.62 Å", "spin_on_each_atom": {"HSE06": 0.004, "DD-PBE0": 0.004, "r²SCAN": 0.004, "PBEsol": 0.005}, "spin_in_its_sphere_in_HSE06": {"s": 0.001, "p": 0.003, "d": 0.002}, "isotropic_a_MHz": {"HSE06": -12.2, "DD-PBE0": -11.5, "r²SCAN": -12.2, "PBEsol": -13.3}, "axial_b_MHz": {"HSE06": -1.37, "DD-PBE0": -1.34, "r²SCAN": -1.34, "PBEsol": -1.38}, "principal_values_in_HSE06_MHz": [-15.0, -10.9, -10.8], "axis_of_b_in_HSE06": "0.77 -0.63 -0.08"}, {"nucleus": "¹⁷O", "count": 1, "place_Å": "-3.24 -1.88 2.44", "from_the_nearest_atom_with_the_most_spin_Å": 2.54, "neighbours": "2 Si at 1.59 to 1.60 Å", "spin_on_each_atom": {"HSE06": 0.013, "DD-PBE0": 0.011, "r²SCAN": 0.016, "PBEsol": 0.018}, "spin_in_its_sphere_in_HSE06": {"s": 0.001, "p": 0.011}, "isotropic_a_MHz": {"HSE06": -8.85, "DD-PBE0": -8.69, "r²SCAN": -10.2, "PBEsol": -9.25}, "core's_part_of_a_in_HSE06_MHz": 1.69, "axial_b_MHz": {"HSE06": -2.35, "DD-PBE0": -2.09, "r²SCAN": -2.78, "PBEsol": -2.97}, "principal_values_in_HSE06_MHz": [-13.6, -6.56, -6.43], "axis_of_b_in_HSE06": "0.99 0.01 -0.15", "quadrupole_coupling_eQVzz/h_MHz": {"HSE06": -5.17, "DD-PBE0": -5.27, "r²SCAN": -4.89, "PBEsol": -4.86}, "η_in_HSE06": 0.2}, {"nucleus": "²⁹Si", "count": 1, "place_Å": "-2.50 -0.59 1.88", "from_the_nearest_atom_with_the_most_spin_Å": 1.62, "neighbours": "4 O at 1.59 to 1.63 Å", "spin_on_each_atom": {"HSE06": 0.001, "DD-PBE0": 0.0, "r²SCAN": 0.001, "PBEsol": 0.003}, "spin_in_its_sphere_in_HSE06": {"s": -0.001, "p": -0.001, "d": 0.002}, "isotropic_a_MHz": {"HSE06": 8.86, "DD-PBE0": 11.3, "r²SCAN": 8.77, "PBEsol": 6.14}, "axial_b_MHz": {"HSE06": -1.24, "DD-PBE0": -1.26, "r²SCAN": -1.16, "PBEsol": -1.15}, "principal_values_in_HSE06_MHz": [10.3, 9.92, 6.38], "axis_of_b_in_HSE06": "0.74 -0.65 0.17"}], "agreement_between_methods": {"about": "Each is against HSE06. The overlap is 1 − Σ|s − s′|/Σ(|s| + |s′|) over all atoms, and is 1 where their spins are the same. The counts and the mean are over the shells above that have a principal value of 5 MHz or more in HSE06, and the mean is of the changes' sizes, in the principal value whose axis lies nearest to that of HSE06's largest.", "DD-PBE0": {"overlap_of_the_atoms'_spins": 0.98, "shells_with_the_same_sign_of_a": "8 of 8", "same_strongest_shell": true, "mean_change_in_the_largest_principal_value_percent": 9}, "r²SCAN": {"overlap_of_the_atoms'_spins": 0.99, "shells_with_the_same_sign_of_a": "8 of 8", "same_strongest_shell": true, "mean_change_in_the_largest_principal_value_percent": 4}, "PBEsol": {"overlap_of_the_atoms'_spins": 0.96, "shells_with_the_same_sign_of_a": "8 of 8", "same_strongest_shell": true, "mean_change_in_the_largest_principal_value_percent": 13}}, "host_crystal": {"space_group": "P3_221", "primitive_cell_Å": ["4.9192 0.0000 0.0000", "-2.4596 4.2602 0.0000", "0.0000 0.0000 5.4160"], "supercell_matrix": [[-2, 1, 0], [-2, -3, 0], [2, 1, 2]], "nearest_image_Å": 13}, "run_times": ["a rough start in PBEsol or PBEsol+U, an HSE06 relaxation, and the couplings in HSE06 and then in the three other methods, in VASP (144 atoms): 5,115 s on 16 vCPUs (AMD EPYC)."]}